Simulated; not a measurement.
{"material": "amorphous Tm₀.₈Y₀.₂O₁.₅ on monolayer WS₂", "family": "amorphous insulators on monolayer channels", "design": {"channel": "WS2", "host": "Tm", "guest": "Y", "share": 0.2, "nitrogen": 0}, "what": "one cell of amorphous Tm₀.₈Y₀.₂O₁.₅", "formula": "Tm32Y8O60", "method": "Quenched from the melt with the learned potential PET-MAD, which also gave the vibrations, and relaxed with its cell in r²SCAN (our DFT code). The gap with vibrations is from one snapshot, so its difference from the gap at rest is noisy. A gap is at Γ. It passes over one filled level for every 20 anions, and up to as many empty ones that are spread over fewer than ten atoms. The optical permittivity is from r²SCAN in VASP.", "check_against_measurements": {"summary": "This method failed its check, against 20 barriers for holes by photoemission on MoS₂ and WS₂ of one or more layers. A change of insulator was 1.31 eV off (root mean square), where 0.5 was allowed and predicting no change gives 1.28. The values were 1.0 eV off, and the worst, one each of TiO₂ and ZnO, 2.5 eV. Three changes of channel on silica were 0.95 eV off, against 0.57. Six conduction edges by internal photoemission were from 0.4 eV too low to 1.4 eV too high. These figures are from before hydrogen was tethered to the anions in the melt. The channel's gap, which the barrier for electrons subtracts, is unchecked, as are the density, the permittivity and the bonds.", "properties": {}}, "known_limit": "Where our DFT code holds a lanthanide's 4f shell in the core, it uses pslibrary's PAW files with an added f projector. That projector was set by agreement with VASP, so a repeat in VASP isn't wholly independent.", "caveats": ["The learned potential treated Tm as Lu. DFT has Tm with its 4f shell in the core, so the edges leave out any 4f levels.", "By our own rule, a cell is partly crystallised if its cations' strongest Bragg peak is over half a perfect crystal's. Glassy ones have 0.15 to 0.4 of it, and some lie between.", "The hybrid's gaps of these glasses can miss those of real films by about 2 eV either way. Silica's is 9.9 eV against a measured 8.9 (Afanas'ev and Stesmans, 2000)."], "quench_ps": 13.8, "partly_crystallised": false, "density_g_cm3": 8.402, "optical_permittivity_zz": 3.883, "gap_ev": {"r2scan": 4.396, "hse06": 5.38, "dielectric_dependent_pbe0": 6.182, "dielectric_dependent_pbe0_with_vibrations": 5.959}, "cations": {"Tm": {"anions_around": 6.219, "median_bond_angstrom": 2.237}, "Y": {"anions_around": 6.5, "median_bond_angstrom": 2.323}}, "largest_force_left_ev_angstrom": 0.016, "structure_from_learned_potential": {"lattice_angstrom": [[11.15, 0.0, 0.0], [0.0, 11.15, 0.0], [0.0, 0.0, 11.15]], "sites_fractional": [["O", 0.2585, 0.1719, 0.9741], ["Tm", 0.8741, 0.058, 0.1291], ["Tm", 0.3512, 0.3314, 0.0261], ["Tm", 0.7275, 0.8034, 0.0806], ["O", 0.5113, 0.3135, 0.6556], ["O", 0.041, 0.1908, 0.54], ["O", 0.7626, 0.6352, 0.1691], ["Tm", 0.7567, 0.2689, 0.3157], ["Tm", 0.1061, 0.0075, 0.6176], ["Y", 0.6225, 0.6549, 0.3411], ["O", 0.8158, 0.8957, 0.2239], ["O", 0.5121, 0.5256, 0.4539], ["Tm", 0.9788, 0.8301, 0.844], ["Tm", 0.8637, 0.3279, 0.9805], ["O", 0.0337, 0.5217, 0.6014], ["O", 0.6951, 0.1043, 0.2337], ["O", 0.6025, 0.6767, 0.9661], ["O", 0.7625, 0.4943, 0.3947], ["Tm", 0.6451, 0.5091, 0.0742], ["O", 0.3836, 0.0024, 0.0759], ["Tm", 0.3775, 0.0481, 0.8691], ["Tm", 0.7132, 0.6364, 0.7886], ["O", 0.04, 0.9686, 0.2101], ["O", 0.5589, 0.275, 0.401], ["O", 0.4447, 0.2569, 0.1793], ["Y", 0.4232, 0.4162, 0.3155], ["O", 0.3438, 0.7887, 0.2445], ["Y", 0.1267, 0.6986, 0.5469], ["O", 0.5335, 0.6543, 0.7172], ["Tm", 0.5089, 0.8585, 0.672], ["O", 0.6868, 0.8696, 0.7394], ["O", 0.768, 0.2601, 0.5152], ["Tm", 0.603, 0.3153, 0.826], ["O", 0.2012, 0.3357, 0.6854], ["O", 0.8562, 0.9075, 0.9693], ["O", 0.7653, 0.3792, 0.1576], ["O", 0.4869, 0.4379, 0.9407], ["Tm", 0.2374, 0.7766, 0.816], ["O", 0.9885, 0.643, 0.402], ["O", 0.5889, 0.8113, 0.2151], ["O", 0.7502, 0.1652, 0.9943], ["Y", 0.1293, 0.3852, 0.4902], ["Tm", 0.4364, 0.6049, 0.8759], ["O", 0.2249, 0.0951, 0.7449], ["Y", 0.4424, 0.8171, 0.0791], ["O", 0.5159, 0.544, 0.2078], ["Tm", 0.3482, 0.8768, 0.4197], ["O", 0.7077, 0.1732, 0.7384], ["O", 0.9296, 0.1873, 0.2647], ["Tm", 0.6057, 0.146, 0.5657], ["O", 0.8687, 0.719, 0.7014], ["O", 0.9873, 0.4453, 0.0777], ["Tm", 0.1178, 0.4888, 0.7675], ["O", 0.5081, 0.7737, 0.4814], ["O", 0.0514, 0.6707, 0.1745], ["O", 0.4667, 0.0532, 0.677], ["O", 0.7084, 0.0039, 0.512], ["O", 0.9221, 0.0185, 0.7238], ["O", 0.2549, 0.5618, 0.4538], ["Tm", 0.6381, 0.4094, 0.5299], ["O", 0.1635, 0.8027, 0.3909], ["O", 0.3044, 0.296, 0.4391], ["O", 0.9778, 0.942, 0.472], ["O", 0.1945, 0.1576, 0.2376], ["O", 0.3139, 0.7953, 0.6049], ["Tm", 0.6601, 0.9429, 0.3393], ["Tm", 0.134, 0.5686, 0.031], ["Tm", 0.8845, 0.2092, 0.6575], ["Tm", 0.1243, 0.2271, 0.8542], ["O", 0.1424, 0.9074, 0.9247], ["Tm", 0.8261, 0.8834, 0.5922], ["Y", 0.3322, 0.2105, 0.6178], ["O", 0.2505, 0.4471, 0.1711], ["Tm", 0.0608, 0.0892, 0.3659], ["O", 0.7747, 0.7596, 0.4472], ["Tm", 0.0859, 0.307, 0.1737], ["O", 0.1881, 0.4028, 0.9296], ["O", 0.41, 0.8547, 0.8452], ["Tm", 0.8588, 0.5946, 0.5363], ["Y", 0.2186, 0.65, 0.2766], ["O", 0.4948, 0.1928, 0.9219], ["Tm", 0.7343, 0.0162, 0.8593], ["O", 0.7314, 0.4509, 0.9029], ["O", 0.2437, 0.0475, 0.4725], ["O", 0.6126, 0.9495, 1.0], ["O", 0.2836, 0.5935, 0.7397], ["O", 0.9592, 0.3181, 0.8017], ["O", 0.0296, 0.3992, 0.3274], ["Tm", 0.9078, 0.5296, 0.2433], ["O", 0.015, 0.1804, 0.0248], ["O", 0.3047, 0.6776, 0.9943], ["O", 0.7358, 0.5047, 0.6575], ["Tm", 0.9697, 0.8166, 0.3141], ["Tm", 0.3648, 0.1519, 0.3251], ["Tm", 0.4038, 0.6223, 0.5742], ["O", 0.4813, 0.0156, 0.3789], ["Y", 0.1786, 0.0224, 0.0826], ["O", 0.0952, 0.8318, 0.6895], ["O", 0.07, 0.6545, 0.8728], ["Tm", 0.568, 0.117, 0.0864]]}, "structure_after_r2scan": {"lattice_angstrom": [[11.153, -0.29, 0.202], [-0.29, 11.245, -0.064], [0.202, -0.064, 11.163]], "sites_fractional": [["O", 0.2614, 0.1802, 0.9796], ["Tm", 0.8782, 0.0538, 0.1355], ["Tm", 0.3704, 0.3253, 0.0432], ["Tm", 0.7361, 0.7975, 0.0827], ["O", 0.4796, 0.3684, 0.6995], ["O", 0.0378, 0.1907, 0.5354], ["O", 0.7709, 0.6348, 0.1775], ["Tm", 0.8011, 0.279, 0.3246], ["Tm", 0.11, 0.0134, 0.6216], ["Y", 0.6286, 0.647, 0.3334], ["O", 0.8117, 0.8971, 0.2337], ["O", 0.5075, 0.5227, 0.4516], ["Tm", 0.9906, 0.8168, 0.852], ["Tm", 0.869, 0.315, 0.991], ["O", 0.017, 0.5189, 0.5997], ["O", 0.7059, 0.1132, 0.2554], ["O", 0.6518, 0.6704, 0.9616], ["O", 0.7553, 0.4846, 0.3993], ["Tm", 0.6547, 0.508, 0.067], ["O", 0.3833, 0.996, 0.0632], ["Tm", 0.3783, 0.0609, 0.8686], ["Tm", 0.6851, 0.6691, 0.7754], ["O", 0.0447, 0.9605, 0.2148], ["O", 0.505, 0.2414, 0.4772], ["O", 0.4548, 0.2708, 0.2003], ["Y", 0.3915, 0.4405, 0.3128], ["O", 0.3282, 0.7812, 0.2222], ["Y", 0.1254, 0.6985, 0.5584], ["O", 0.5002, 0.6631, 0.7177], ["Tm", 0.507, 0.8774, 0.6606], ["O", 0.6795, 0.8651, 0.7453], ["O", 0.7644, 0.2639, 0.5223], ["Tm", 0.6047, 0.3173, 0.8353], ["O", 0.1914, 0.348, 0.6774], ["O", 0.8661, 0.9094, 0.9693], ["O", 0.7843, 0.3808, 0.1626], ["O", 0.4967, 0.4407, 0.9491], ["Tm", 0.258, 0.7767, 0.8073], ["O", 0.9936, 0.6394, 0.3949], ["O", 0.5863, 0.7963, 0.2082], ["O", 0.7594, 0.1487, 0.0109], ["Y", 0.1172, 0.384, 0.4901], ["Tm", 0.3882, 0.5251, 0.824], ["O", 0.2262, 0.113, 0.7432], ["Y", 0.4459, 0.8126, 0.0602], ["O", 0.5238, 0.5358, 0.2058], ["Tm", 0.3468, 0.8774, 0.3964], ["O", 0.7095, 0.1723, 0.7488], ["O", 0.9484, 0.1776, 0.267], ["Tm", 0.6177, 0.137, 0.5797], ["O", 0.8692, 0.7275, 0.6946], ["O", 0.0096, 0.4345, 0.0687], ["Tm", 0.0875, 0.4856, 0.7656], ["O", 0.5068, 0.7805, 0.4549], ["O", 0.0502, 0.6654, 0.1592], ["O", 0.4665, 0.0724, 0.6849], ["O", 0.6651, 0.9706, 0.5273], ["O", 0.9171, 0.0282, 0.717], ["O", 0.253, 0.5633, 0.4408], ["Tm", 0.62, 0.4084, 0.5352], ["O", 0.162, 0.8066, 0.4007], ["O", 0.2856, 0.3095, 0.4357], ["O", 0.9761, 0.9417, 0.4758], ["O", 0.2065, 0.1606, 0.2359], ["O", 0.3226, 0.8103, 0.5979], ["Tm", 0.6463, 0.9347, 0.3363], ["Tm", 0.1541, 0.5681, 0.025], ["Tm", 0.8892, 0.2134, 0.6637], ["Tm", 0.1372, 0.2381, 0.859], ["O", 0.1567, 0.9002, 0.924], ["Tm", 0.8217, 0.8846, 0.5948], ["Y", 0.3412, 0.2396, 0.6152], ["O", 0.2488, 0.4489, 0.1706], ["Tm", 0.074, 0.0824, 0.3664], ["O", 0.7837, 0.7546, 0.4484], ["Tm", 0.0903, 0.3006, 0.1768], ["O", 0.2265, 0.4189, 0.9075], ["O", 0.4175, 0.88, 0.8367], ["Tm", 0.8523, 0.5921, 0.5336], ["Y", 0.1909, 0.6565, 0.283], ["O", 0.5048, 0.1948, 0.9486], ["Tm", 0.7417, 0.0124, 0.8699], ["O", 0.7411, 0.4185, 0.9153], ["O", 0.2488, 0.0478, 0.467], ["O", 0.6201, 0.9424, 0.0155], ["O", 0.2496, 0.6006, 0.7011], ["O", 0.9689, 0.3177, 0.8078], ["O", 0.0057, 0.3911, 0.3282], ["Tm", 0.9141, 0.5288, 0.2301], ["O", 0.0214, 0.1782, 0.0277], ["O", 0.3244, 0.6626, 0.9514], ["O", 0.7132, 0.5163, 0.6585], ["Tm", 0.9561, 0.8161, 0.3247], ["Tm", 0.3714, 0.1611, 0.3401], ["Tm", 0.4003, 0.6376, 0.5567], ["O", 0.4737, 0.0093, 0.3104], ["Y", 0.1858, 0.0173, 0.0833], ["O", 0.1026, 0.8388, 0.6936], ["O", 0.0709, 0.6482, 0.8756], ["Tm", 0.5683, 0.1056, 0.1088]]}, "run_times": ["r²SCAN and HSE06 on the channel in our DFT code, 2 runs (3 to 12 atoms): 22 to 28 s each on 16 vCPUs (AMD EPYC, Intel Xeon).", "melt, quench and vibrations of the glass with PET-MAD, 6 runs (100 atoms): 1,908 to 2,593 s each on 4 vCPUs (AMD EPYC).", "r²SCAN relaxation of the glass in our DFT code, 6 runs (100 atoms): 196 to 420 s each on 16 vCPUs (AMD EPYC).", "levels of the glass in our DFT code, once with HSE06 and twice with dielectric-dependent PBE0, 6 runs (100 atoms): 284 to 430 s each on 16 vCPUs (AMD EPYC, Intel Xeon).", "melt and quench of the film with PET-MAD, 16 runs (122 atoms): 1,305 to 2,441 s each on 4 vCPUs (AMD EPYC).", "relaxation of the sheet on the film with PET-MAD and D3, 16 runs (158 atoms): 362 to 677 s each on 4 vCPUs (AMD EPYC, Intel Xeon).", "r²SCAN+rVV10 relaxation of the stack in our DFT code, 16 runs (158 atoms): 66 to 183 s each on 16 vCPUs (AMD EPYC, Intel Xeon)."]}